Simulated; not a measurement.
{"formula": "Sr2Pd3AuAl4", "space_group": "P-4m2", "property": "Mössbauer parameters", "of": {"nucleus": "197Au"}, "method": {"name": "r²SCAN", "program": "dft", "known_error": "Those of linear gold(I) were 11 to 38% too small, and those of square-planar gold(III) up to 1.9 mm/s off, most of all where the measured one is near zero."}, "notes": ["Spin–orbit coupling is left out, which can move the gradients at and beside Au. In our tests it moved some heavy elements' by next to nothing, and Bi's in Bi₂Se₃ by over half.", "The line was fitted to shifts from −1.47 to +2.45 mm/s, so one outside that range may be further off."], "structure": {"cell": {"a": 4.484, "c": 10.145}, "sites": [["Sr", "2g", 0, 0.5, 0.2463], ["Pd", "1a", 0, 0, 0], ["Pd", "2g", 0, 0.5, 0.6248], ["Au", "1b", 0.5, 0.5, 0], ["Al", "1c", 0.5, 0.5, 0.5], ["Al", "1d", 0, 0, 0.5], ["Al", "2g", 0, 0.5, 0.8771]], "relaxed_in": "r²SCAN", "starting_structure": "a calculated one from the Alexandria database"}, "values": {"sites": {"Au": {"isomer_shift_mm_per_s": null, "quadrupole_splitting_mm_per_s": 1.84, "Vzz_1e21_V_per_m2": 17.3, "asymmetry": 0, "Vzz_axis": "along c"}}}, "ground_state": {"method": "r²SCAN", "program": "dft", "energy_above_hull_meV_per_atom": 66, "magnetic_order": "none"}, "notes_on_the_results": {"notes": ["The parameters are for atoms at rest. Velocities are for the γ ray of 77.3 keV. The splitting has the sign of eQVzz, for the ground level's tabulated quadrupole moment Q of +547 mb (Stone, IAEA, INDC(NDS)-0833, 2021).", "At Au the isomer shift comes out as +5.18 mm/s.", "By Löwdin's projections in the DFT code, Au's d orbitals hold 9.59 electrons, and dxy + dx²−y² − (dxz + dyz)/2 − dz² is −0.02, with z along the axis of Vzz. These counts move charge from anions to cations, so they compare only between sites with like neighbours, and to about 0.03 electron. A positive imbalance makes Vzz more positive, but uneven p orbitals, which aren't counted, often outweigh it.", "The isomer shift is against a source in Pt, from the density at the nucleus by a straight line that is fitted to the measured shifts of 12 sites. It misses those by nearly a fifth of their range, so the shift isn't given as a value."]}, "run_times": {"this_property": ["r²SCAN single point with electric field gradients (10 atoms, 1,960 k-points): 2.9 min on 4 vCPUs (Intel Xeon).", "r²SCAN single point with electric field gradients on a coarser k-mesh as a check (10 atoms, 968 k-points): 34 s on 4 vCPUs (Intel Xeon).", "r²SCAN single point (10 atoms, 432 k-points): 34 s on 4 vCPUs (AMD EPYC).", "Together these used 16 vCPU-minutes."]}}